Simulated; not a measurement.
{"formula": "HfBeSi", "space_group": "P6_3/mmc", "property": "Raman spectrum", "method": {"name": "harmonic modes at Γ, from force constants by perturbation theory in r²SCAN", "program": "The DFT code, with our own scripts for the modes and their symmetries", "known_error": "In our tests on 8 metals, half of 23 measured Raman lines were met within 2.1%, but three were 13 to 15% off."}, "notes": ["Only a few kinds of bond are examined in naming a mode's motion, so it may also stretch others.", "The lines' areas aren't calculated.", "The k-points can move a metal's low modes far: in our tests a denser mesh raised one by half in one metal, and made a large imaginary one real in another.", "The values leave out spin–orbit coupling."], "caution": "Some of these results are doubtful; see the notes after them.", "structure": {"cell": {"a": 3.697, "c": 7.098}, "sites": [["Hf", "2a", 0, 0, 0], ["Be", "2c", "1/3", "2/3", 0.25], ["Si", "2d", "1/3", "2/3", 0.75]], "relaxed_in": "r²SCAN", "starting_structure": "a calculated one from the Materials Project"}, "values": {"lines_allowed_by_symmetry": 2, "strongest_line_cm-1": null, "strongest_line_percent_of_area": null, "strongest_line_efficiency_1e-9_per_cm_per_sr": null, "total_efficiency_1e-9_per_cm_per_sr": null, "lines": [{"frequency_cm-1": 279, "symmetry": "E2g", "kinetic_energy_and_motion": "Si 80%, Be 20%"}, {"frequency_cm-1": 689, "symmetry": "E2g", "kinetic_energy_and_motion": "Be 80%, Si 20%; stretches Be–Si"}], "optical_modes_by_where_symmetry_allows_them": {"Raman": "2E2g", "infrared": "2A2u + 2E1u", "neither Raman nor infrared": "2B1g + B2u + E2u"}}, "ground_state": {"method": "r²SCAN", "program": "dft", "energy_above_hull_meV_per_atom": 0, "magnetic_order": "none"}, "notes_on_the_results": {"notes": ["In r²SCAN the crystal has no gap, so any laser would be in resonance.", "A separate calculation of its harmonic spectrum, by frozen waves, found no imaginary mode at its own wavevectors."]}, "run_times": {"this_property": ["r²SCAN DFPT Γ-point phonons with their ground state (6 atoms, 1,183 k-points): 2.2 min on 16 vCPUs (Intel Xeon)."]}}